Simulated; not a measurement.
{"formula": "Ni8GeSi2", "space_group": "Immm", "property": "relaxed structure and formation energy", "method": {"name": "r²SCAN", "program": "dft", "known_error": "On alloys and other crystals with few anions or none in our tests, it missed measured formation enthalpies by 0.05 eV per atom and volumes by 1.5% on average. Its competing phases and elements may have used any of our builds. Put on one zero, their energies agreed within 0.13 meV per atom in nine of ten, but about one magnetic run in fifty ended in another state."}, "notes": ["A learned potential took the relaxation's first steps, and DFT finished it. No distortion of lower symmetry was looked for, except any that an order of spins or orbitals brings, so the crystal may be unstable against one.", "The hull is built from a list of measured and predicted phases of these elements, in the same method. Most of those were relaxed by a learned potential and then loosely by DFT, which in a few left the potential's cell as it was.", "In our tests the cohesive energies of 22 transition metals missed by 0.4 eV per atom on average, and a compound carries its elements' errors in proportion.", "The states at the Fermi level are averaged over about 0.1 eV.", "A label such as Ni1 counts that element's sites, in the structure's order.", "The formation energy is relative to ferromagnetic fcc Ni, diamond Ge and diamond Si.", "Our list of phases has no other structure of this formula, so none was compared."], "values": {"formation_energy_eV_per_atom": -0.361, "energy_above_hull_meV_per_atom": 32, "cohesive_energy_eV_per_atom": 4.95, "band_gap_eV": 0.0, "states_at_fermi_level_per_eV_per_atom": 0.42, "unenhanced_sommerfeld_coefficient_mJ_per_K2_per_mol_of_atoms": 1.0, "density_g_per_cm3": 8.18, "volume_Å3_per_atom": 11.04, "magnetic_order": "none", "dimensions_of_bonding": 3, "is_polar": false, "nearest_neighbours_Å": {"Ni–Si": 2.31, "Ni–Ge": 2.42}, "neighbours": {"Ni1": "2 Si at 2.33 Å, 7 Ni (3 at 2.48 and 4 at 2.52 Å) and 2 Ge at 2.62 Å", "Ni2": "2 Ge at 2.42 Å, 8 Ni (2 at 2.43, 2 at 2.48 and 4 at 2.51 Å) and 2 Si at 2.52 Å [cuboctahedron]", "Ni3": "3 Si (2 at 2.31 and 1 at 2.37 Å), 8 Ni at 2.43 to 2.81 Å and 1 Ge at 2.45 Å", "Ge": "12 Ni (4 at 2.42, 4 at 2.45 and 4 at 2.62 Å) [cuboctahedron]", "Si": "10 Ni at 2.31 to 2.52 Å"}, "shortest_distances_of_other_pairs_Å": {"Ge–Si": 3.36, "Ge–Ge": 3.63, "Si–Si": 3.63}, "lowest_mixture_of_other_formulas": [{"formula": "Ni3Si", "space_group": "Pm-3m", "share_of_atoms": 0.606, "formation_energy_eV_per_atom": -0.437, "structure_is_from": "the Materials Project"}, {"formula": "Ni6Ge2Si", "space_group": "P-62m", "share_of_atoms": 0.273, "formation_energy_eV_per_atom": -0.363, "structure_is_from": "OQMD"}, {"formula": "Ni3Ge", "space_group": "Pm-3m", "share_of_atoms": 0.121, "formation_energy_eV_per_atom": -0.244, "structure_is_from": "the Materials Project"}], "energy_above_that_mixture_meV_per_atom": 32}, "structure": {"cell": {"a": 3.634, "b": 6.264, "c": 10.668}, "sites": [["Ni", "4g", 0, 0.3023, 0], ["Ni", "4i", 0, 0, 0.1504], ["Ni", "8l", 0, 0.2241, 0.3369], ["Ge", "2b", 0, 0.5, 0.5], ["Si", "4j", 0.5, 0, 0.3145]], "relaxed_in": "r²SCAN", "before_relaxation": {"source": "a calculated one from the Alexandria database", "space_group": "Immm", "cell": {"a": 3.678, "b": 6.354, "c": 10.749}, "sites": [["Ni", "4g", 0, 0.3047, 0], ["Ni", "4i", 0, 0, 0.1489], ["Ni", "8l", 0, 0.2225, 0.3369], ["Ge", "2b", 0, 0.5, 0.5], ["Si", "4j", 0.5, 0, 0.3131]]}}, "notes_on_the_results": {"notes": ["The relaxed crystal is itself among the listed phases, one from Alexandria.", "No lower state came from starting with parallel or opposed spins."]}, "run_times": {"relaxation_and_ground_state": ["The learned potential PET-OMat, first guess at the structure, which DFT may not use (11 atoms): 9 s on 4 vCPUs (AMD EPYC).", "r²SCAN single point, 8 runs (11 atoms): from 12 s (300 k-points, light settings) to 27 s (768 k-points) on 4 vCPUs (AMD EPYC), summing to 2.4 min.", "r²SCAN single point, 4 runs (spin-polarised, light settings): from 16 s (11 atoms, 300 k-points) to 24 s (22 atoms, 180 k-points) on 16 vCPUs (AMD EPYC), summing to 77 s.", "r²SCAN relaxation, 2 runs (11 atoms): 9 s (300 k-points, 6 steps) and 10 s (768 k-points, 4 steps) on 16 vCPUs (AMD EPYC).", "r²SCAN single point with band energies (11 atoms, 432 k-points, bands at 307 k-points): 10 s on 16 vCPUs (AMD EPYC).", "Together these used 39 vCPU-minutes."]}}